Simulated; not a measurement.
{"series": "surface segregation, as the top layers change (dopant: In; crystal: Si; face: (001)-2×1; cover: none)", "what_changes": "the top layers", "about": "These values are gathered from the members' own records, and the series may have further members that aren't given here. A pair of members is compared in the methods that have both. The methods disagree on it if two put it in opposite orders, each by more than any stated margin, and it's otherwise too close to tell if one is within that margin. Signs are counted likewise. A percentage is null where the mean size is within the margin. Agreement between methods doesn't show that they're right.", "quantities": [{"quantity": "the segregation energy from a deep layer to the lowest site in the outermost layer of the atoms that it replaces, with any cover left in place, in eV", "methods_and_checks": ["Plane-wave PAW DFT on slabs in the DFT code, with no zero-point terms. The structures were relaxed with r²SCAN+rVV10, and any other method is a single point on those. This sort of step missed our check against measurements. Against 6 measured segregation enthalpies on Si(001) and Ge(001), r²SCAN+rVV10 was off by 0.29 eV on average (53% of their mean size), and too low in 4. On the same structures the error was 0.30 eV (53%) in HSE06-D3(BJ), 0.26 eV (47%) in rev-vdW-DF2, 0.28 eV (51%) in RPBE. Of 9 differences over 0.3 eV between those cases, r²SCAN+rVV10 had the right sign in 8, and was off by 0.39 eV (72%) on average. The references are all one laboratory's, from growth that may not have reached equilibrium, and no compound was checked. RPBE has no dispersion term, so can put a state that dispersion binds, as it does a large adsorbed molecule, far too high. The methods' agreement is therefore also counted without it. "], "members": [{"member": "the crystal's own", "note": "Its own record lists a doubt.", "r²SCAN+rVV10": -1.74, "HSE06-D3(BJ)": -1.8, "rev-vdW-DF2": -1.55, "RPBE": -1.61}, {"member": "with its top layer of As, where the dopant replaces only Si, whose outermost layer is the buried second one", "note": "Its own record lists a doubt.", "r²SCAN+rVV10": -0.88, "HSE06-D3(BJ)": -0.94, "rev-vdW-DF2": -0.79, "RPBE": -0.8}, {"member": "with its top layer of Ge, where the dopant replaces only Si, whose outermost layer is the buried second one", "note": "Its own record lists a doubt.", "r²SCAN+rVV10": -0.89, "HSE06-D3(BJ)": -0.91, "rev-vdW-DF2": -0.96, "RPBE": -1.0}, {"member": "with its top layer of Sb, where the dopant replaces only Si, whose outermost layer is the buried second one", "note": "Its own record lists a doubt. The program warned of one of its states in HSE06-D3(BJ).", "r²SCAN+rVV10": -0.75, "HSE06-D3(BJ)": -0.77, "rev-vdW-DF2": -0.78, "RPBE": -0.84}, {"member": "with its top two layers of Ge, where the dopant replaces only Si, whose outermost layer is the buried third one", "note": "Its own record lists a doubt.", "r²SCAN+rVV10": -0.93, "HSE06-D3(BJ)": -0.87, "rev-vdW-DF2": -0.79, "RPBE": -0.76}], "agreement": {"margin": 0.03, "all methods but RPBE": {"on_each_member's_sign": {"agree": 5, "disagree": 0}, "on_each_pair's_order": {"agree": 5, "disagree": 2, "too_close_to_tell": 3}}, "all methods": {"on_each_member's_sign": {"agree": 5, "disagree": 0}, "on_each_pair's_order": {"agree": 5, "disagree": 4, "too_close_to_tell": 1}}, "HSE06-D3(BJ) against r²SCAN+rVV10": {"on_each_member's_sign": {"agree": 5, "disagree": 0}, "on_each_pair's_order": {"agree": 7, "disagree": 2, "too_close_to_tell": 1}, "mean_difference": -0.02, "mean_absolute_difference_as_percent_of_the_mean_size": 4.2, "mean_absolute_difference_in_changes_between_members_as_percent_of_their_mean_size": 13.8}, "rev-vdW-DF2 against r²SCAN+rVV10": {"on_each_member's_sign": {"agree": 5, "disagree": 0}, "on_each_pair's_order": {"agree": 5, "disagree": 1, "too_close_to_tell": 4}, "mean_difference": 0.064, "mean_absolute_difference_as_percent_of_the_mean_size": 10.0, "mean_absolute_difference_in_changes_between_members_as_percent_of_their_mean_size": 34.0}, "RPBE against r²SCAN+rVV10": {"on_each_member's_sign": {"agree": 5, "disagree": 0}, "on_each_pair's_order": {"agree": 5, "disagree": 4, "too_close_to_tell": 1}, "mean_difference": 0.036, "mean_absolute_difference_as_percent_of_the_mean_size": 11.2, "mean_absolute_difference_in_changes_between_members_as_percent_of_their_mean_size": 38.4}}}, {"quantity": "the segregation energy from a deep layer to the lowest site in the second outermost layer of the atoms that it replaces, with any cover left in place, in eV", "methods_and_checks": ["Plane-wave PAW DFT on slabs in the DFT code, with no zero-point terms. The structures were relaxed with r²SCAN+rVV10, and any other method is a single point on those. This sort of step missed our check against measurements. Against 6 measured segregation enthalpies on Si(001) and Ge(001), r²SCAN+rVV10 was off by 0.29 eV on average (53% of their mean size), and too low in 4. On the same structures the error was 0.30 eV (53%) in HSE06-D3(BJ), 0.26 eV (47%) in rev-vdW-DF2, 0.28 eV (51%) in RPBE. Of 9 differences over 0.3 eV between those cases, r²SCAN+rVV10 had the right sign in 8, and was off by 0.39 eV (72%) on average. The references are all one laboratory's, from growth that may not have reached equilibrium, and no compound was checked. RPBE has no dispersion term, so can put a state that dispersion binds, as it does a large adsorbed molecule, far too high. The methods' agreement is therefore also counted without it. "], "members": [{"member": "the crystal's own", "note": "Its own record lists a doubt.", "r²SCAN+rVV10": -1.02, "HSE06-D3(BJ)": -1.05, "rev-vdW-DF2": -0.9, "RPBE": -0.94}, {"member": "with its top layer of As, where the dopant replaces only Si, whose outermost layer is the buried second one", "note": "Its own record lists a doubt. The program warned of one of its states in HSE06-D3(BJ).", "r²SCAN+rVV10": -0.56, "HSE06-D3(BJ)": -0.54, "rev-vdW-DF2": -0.54, "RPBE": -0.57}, {"member": "with its top layer of Ge, where the dopant replaces only Si, whose outermost layer is the buried second one", "note": "Its own record lists a doubt.", "r²SCAN+rVV10": -0.83, "HSE06-D3(BJ)": -0.79, "rev-vdW-DF2": -0.68, "RPBE": -0.64}, {"member": "with its top layer of Sb, where the dopant replaces only Si, whose outermost layer is the buried second one", "note": "Its own record lists a doubt. The program warned of one of its states in HSE06-D3(BJ).", "r²SCAN+rVV10": -0.5, "HSE06-D3(BJ)": -0.48, "rev-vdW-DF2": -0.5, "RPBE": -0.55}, {"member": "with its top two layers of Ge, where the dopant replaces only Si, whose outermost layer is the buried third one", "note": "Its own record lists a doubt.", "r²SCAN+rVV10": -0.69, "HSE06-D3(BJ)": -0.54, "rev-vdW-DF2": -0.52, "RPBE": -0.52}], "agreement": {"margin": 0.03, "all methods but RPBE": {"on_each_member's_sign": {"agree": 5, "disagree": 0}, "on_each_pair's_order": {"agree": 8, "disagree": 0, "too_close_to_tell": 2}}, "all methods": {"on_each_member's_sign": {"agree": 5, "disagree": 0}, "on_each_pair's_order": {"agree": 7, "disagree": 1, "too_close_to_tell": 2}}, "HSE06-D3(BJ) against r²SCAN+rVV10": {"on_each_member's_sign": {"agree": 5, "disagree": 0}, "on_each_pair's_order": {"agree": 9, "disagree": 0, "too_close_to_tell": 1}, "mean_difference": 0.04, "mean_absolute_difference_as_percent_of_the_mean_size": 7.2, "mean_absolute_difference_in_changes_between_members_as_percent_of_their_mean_size": 29.0}, "rev-vdW-DF2 against r²SCAN+rVV10": {"on_each_member's_sign": {"agree": 5, "disagree": 0}, "on_each_pair's_order": {"agree": 8, "disagree": 0, "too_close_to_tell": 2}, "mean_difference": 0.092, "mean_absolute_difference_as_percent_of_the_mean_size": 12.8, "mean_absolute_difference_in_changes_between_members_as_percent_of_their_mean_size": 35.9}, "RPBE against r²SCAN+rVV10": {"on_each_member's_sign": {"agree": 5, "disagree": 0}, "on_each_pair's_order": {"agree": 7, "disagree": 1, "too_close_to_tell": 2}, "mean_difference": 0.076, "mean_absolute_difference_as_percent_of_the_mean_size": 13.9, "mean_absolute_difference_in_changes_between_members_as_percent_of_their_mean_size": 50.4}}}]}